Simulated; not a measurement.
{"formula": "MnAu2", "space_group": "Cmcm", "property": "orbital make-up of the electronic states", "method": {"name": "r²SCAN, with Löwdin's projections of the states", "program": "our DFT code", "known_error": "In our tests on 61 crystals, our DFT code and VASP agreed within 0.05 eV on a centre and 1 point on a share nine times in ten, but another choice of orbitals often changes a share by 10 to 60% of itself, and typically moves a centre by 0.1 eV, or by 0.3 for an early metal's d and 0.7 for a metal's p."}, "notes": ["Our DFT code projects the states on free atoms' orbitals, made orthogonal by Löwdin's method, and our own script averages over energy, so counts and shares are approximate.", "A shell's centre is the mean energy of the middle 80% of its filled states, over all its element's atoms, and its marks are the means around their 10% and 90% points. Its count includes its share of the bonds, so a formally empty shell has one too.", "Energies are from the Fermi level, and states are counted down to −12 eV. A shell may have gaps between its marks, so its centre is a mean and needn't be a level. Weight in a distant band can pull a mark far out, and the centre too.", "Densities of states are of both spins, and are converged to about 5%, except beside narrow peaks and in dips. Those at the Fermi level are averaged over about 0.1 eV, so beside a steep edge they take in its tail.", "These states are calculated without spin–orbit coupling, which would split Au 5d.", "The remaining notes are on the crystal's structure and ground state.", "r²SCAN can give a metal moments that are too large, or that the real one lacks, and can choose the wrong order.", "r²SCAN's large moments on Mn made several metals' volumes over 5% too large in our tests."], "caution": "Some of these results are doubtful; see the notes after them.", "structure": {"cell": {"a": 3.779, "b": 12.624, "c": 4.233}, "sites": [["Mn", "4c", 0, 0.0893, 0.25], ["Au", "4c", 0, 0.4253, 0.25], ["Au", "4c", 0, 0.752, 0.25]], "relaxed_in": "r²SCAN", "starting_structure": "a calculated one from the Alexandria database"}, "values": {"filled_shells": {"Mn 3d": {"electrons_per_atom": 5.5, "centre_eV": -3.53, "lower_mark_eV": -5.6, "upper_mark_eV": -2.0}, "Au 5d": {"electrons_per_atom": 9.7, "centre_eV": -4.88, "lower_mark_eV": -6.6, "upper_mark_eV": -2.9}}, "states_at_the_fermi_level_per_eV_per_atom": 0.3, "mean_states_per_eV_per_atom_in_ranges_from_the_fermi_level": {"−1.5 to 0 eV": 0.32, "−0.3 to 0 eV": 0.31, "0 to 0.3 eV": 0.3, "0 to 1.5 eV": 0.46}, "shares_at_the_fermi_level_percent": {"Mn 3d": 27, "Au 5d": 15, "the rest": 58}, "states_at_the_fermi_level_per_eV_per_atom_of_its_element": {"Mn 3d": 0.24, "Au 5d": 0.067}}, "ground_state": {"method": "r²SCAN", "program": "our DFT code", "energy_above_hull_meV_per_atom": 31, "magnetic_order": "antiferromagnetic"}, "notes_on_the_results": {"notes": ["Within 1.5 eV of the Fermi level the density of states, per eV and atom and averaged over about 0.1 eV, is highest (0.90) at the upper end of that range. Within 1.5 eV of the Fermi level it is lowest (0.29) at +0.15 eV.", "The rest of the states lies in shells that aren't named, such as most elements' outer s, or in no orbital, as between the atoms. At the Fermi level it is so large that the named shells are a poor description. Most metals' empty p shells aren't projected on, so their neighbours' counts and shares take in part of that weight.", "The remaining notes are on the crystal's structure and ground state.", "The crystal's relaxation moved far from the starting structure.", "The crystal lies 31 meV per atom above another structure of this formula, one from the Materials Project in space group I4/mmm.", "In its magnetic order, a distortion strains the crystal by up to 1.9% and shifts atoms by up to 0.01 Å, which is averaged out in the structure that is given."]}, "run_times": {"this_property": ["Our DFT code, r²SCAN single point with density of states (12 atoms, 10×10×10 k-mesh, 18×18×18 k-mesh for the density of states, spin-polarised): 2.9 min on 16 vCPUs (AMD EPYC)."]}}